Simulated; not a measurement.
{"series": "Mo(CH2CHCH2)Cp(CO)2* + O* → Mo(CH2CHCH2)Cp(CO)* + CO2* (Cp is cyclopentadienyl, C5H5) on Mo(321)", "what_changes": "the layer that covers the face", "about": "These values are gathered from the members' own records, and the series may have further members that aren't given here. A pair of members is compared in the methods that have both. The methods disagree on it if two put it in opposite orders, each by more than any stated margin, and it's otherwise too close to tell if one is within that margin. Signs are counted likewise. A percentage is null where the mean size is within the margin. Agreement between methods doesn't show that they're right.", "quantities": [{"quantity": "the top above the reactants, in eV", "methods_and_checks": ["Plane-wave PAW DFT. rev-vdW-DF2 made the structures and vibrations, from starts that learned potentials proposed, and r²SCAN+rVV10, optB88-vdW and RPBE are single points on those structures. optB88-vdW is close kin to rev-vdW-DF2, so their agreement shows little. RPBE has no dispersion, so it binds large fragments too weakly, to the slab and to each other. A star marks what is adsorbed. Energies are electronic, with no zero-point energy unless they say so. PET-MAD ran with D3 dispersion. A covered cell keeps its whole layer, and no barrier to getting through that is counted. Against 15 barriers of small molecules on Ru, Rh, Ir and NiAl, derived from measurements (three are those of functionals that match molecular beams, one of them RPBE), the mean absolute error was 0.41 eV (46% of the mean size) in rev-vdW-DF2, 0.50 (55%) in r²SCAN+rVV10, 0.35 (39%) in optB88-vdW and 0.16 (18%) in RPBE. On average rev-vdW-DF2 put the 7 from the gas 0.56 eV (77%) too low, the 5 splittings on the surface 0.29 eV (31%) too low and the 3 recombinations 0.28 eV (22%) too high. In rev-vdW-DF2, 29 differences between them of over 0.2 eV (0.87 on average) were 58% off, and 86% had the right sign. So rev-vdW-DF2 missed our pass mark (0.2 eV and 25%, with differences under 50% off and 85% right in sign). RPBE met it. Trends between faces are barely tested. No measured case had a halogen, a precursor or a large ligand, or was on Mo or a silicide. That check is of clean faces. Among spectators only two values were checked, water's binding among O on Ru and CO's barrier to burning among O on Rh (with 0.44 of a layer, against the measured 0.5), and the mean absolute error was 0.18 eV (20% of the mean size) in rev-vdW-DF2, 0.33 (37%) in r²SCAN+rVV10, 0.18 (21%) in optB88-vdW and 0.27 (30%) in RPBE. These are too few for a pass."], "members": [{"member": "none", "rev-vdW-DF2": 2.32, "r²SCAN+rVV10": 2.44, "optB88-vdW": 2.31, "RPBE": 2.29}, {"member": "O*, 18 in the cell, or 10.8 a nm²", "note": "On the lowest proposed path DFT couldn't converge this step's saddle, so the barrier is only an estimate, which may be too high or too low. Its own record lists doubts. ", "r²SCAN+rVV10": 2.5, "optB88-vdW": 2.44, "RPBE": 3.19}]}]}